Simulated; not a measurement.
{"film": "amorphous In–Zn oxide (In:Zn = 1:1)", "defect": "one added F", "series": "Added F atoms in amorphous In–Zn oxide (In:Zn = 1:1), from site to site", "method": "Plane-wave PAW DFT in our DFT code, at the one k-point (¼, ¼, ¼) and at the film's own fixed lattice. r²SCAN found the structures, with the middle of a smooth cutoff at 330 eV in the searches and then at 540 eV. HSE06, DD-PBE0 and HISS are single points at those structures, at 510 eV. DD-PBE0 has 1/ε∞ = 0.248 of exact exchange, by the film's calculated ε∞, and HISS is a double range-separated hybrid. An even number of electrons was relaxed without spin, and then tested for a lower magnetic state in r²SCAN, but not in the hybrids. \"HSE06, relaxed\" is no single point, but has each structure converged again in HSE06. At each charge DFT relaxed starting structures about the site. Where a first round of those gave a form of the wanted sort, with an even number of electrons, a learned potential proposed more. The lowest form of that sort was taken, which needn't be the lowest in the cell. Where hops were searched, it then settled, step by step, into any lower minimum that it reaches with its charge kept, either over less than 0.2 eV or, if that minimum is no hop away, by a way no higher than its lowest hop. The film wasn't annealed about it. Only the ion F⁻ was searched, between the film's atoms or in the place of an O that it pushes out. The first starts lay within about 3.5 Å of the chosen O, and were followed wherever they relaxed to. A formation energy has the Fermi level at the same method's conduction edge, counts F from ½F₂ at rest, and has Kumagai and Oba's correction for a charge's images. The edges are from a 2×2×2 mesh through Γ. Electrons that spread over more than a quarter of the atoms are the band's, and give no value. Atoms' charges and spins, lengths and harmonic wavenumbers are r²SCAN's, the last with all but the defect's own atoms held. A free energy adds the ideal gases, those atoms' modes and an O₂'s spin states, less the chosen O's three modes for each O of the film that those atoms include or replace, and no other change in the film's vibrations or edges. To see whether the glass itself had relaxed, each of r²SCAN's forms was undone and relaxed, which can miss a gain. A form one hop away wasn't, and may include one. It's the end of a hop that was recorded, and others may end lower. In, Ga and Zn count as bonded to O, F or N within 2.65, 2.35 and 2.5 Å, and to Cl within 0.35 more. Two anions are bonded within 2.1 Å, or 2.3 with Cl. A metal's count of O leaves out an added O₂. Its bond to O is broken or made if it passes that length by 0.15 Å on both sides. Coordinates are in Å from the middle of the defect's anions, or from the O that has most of a lone hole, as are a form's distances to the chosen site and to other forms. The film's change leaves out any atom that is added or taken out, with its bonds.", "film's_making": "The film is modelled by 7 cubic, periodic and stoichiometric cells of 162 atoms, with no surface and no hydrogen of their own. A learned potential cooled each from a melt, at 10 K/ps from 1,900 to 700 K, at no pressure. 5 more of this film's cells were dropped for beginning to crystallise. r²SCAN relaxed the cells to zero pressure, though a cube keeps a shear stress of about 1 GPa, and aged them: it put a vacancy (neutral, and +2) or a proton at each O, or a hydride beside each metal atom, relaxed, undid that and relaxed again, and kept any form that was over 0.04 eV lower with no O–O or metal–metal bond. A wider search can still find lower ones. A sputtered or ALD film isn't made so, and its structure may differ.", "known_errors": "At 30 sites of ten such defects in three compositions, r²SCAN's search was repeated with up to twice the starts and other random shakes. Of their 55 forms, 51 kept their energy within 0.05 eV. The other four differed by 0.3 to 0.5 eV (20 to 35% of r²SCAN's mean gap), two each way, so a search can miss a lower form. In cells four times as large, relaxed again in r²SCAN at the lower cutoff and with no new search, 55 formation energies moved by 0.13 eV, and 39 levels by 0.12 (root mean squares; both about 9% of that gap). Those of charged added O, of two holes and of two trapped electrons moved by up to 0.5. At the same structures, 16 r²SCAN levels differed in VASP by 0.04 eV, and 47 formation energies by 0.08 (root mean squares; 3 and 6% of that gap).", "lab_check": "No energy or level of this defect in an amorphous film was compared with a measurement, so those and their trends with composition are unchecked. In crystals, the enthalpies of making ZnF₂ and GaF₃ from their metals' oxides and F₂, with O₂ given off, were compared with measured ones, at 298 K and with r²SCAN's harmonic modes. HSE06's were 2.5% off (0.05 eV for each F; a root mean square), within our bar of 0.2 eV, r²SCAN's and DD-PBE0's 3%, and HISS's 6%. HSE06's gap of amorphous InGaZnO₄ is 21% under measured ones, and DD-PBE0's and HISS's are 8 to 9% over.", "cell": {"atoms": "In36 Zn36 O90", "side_Å": 12.79, "film's_density_g/cm³": 6.32}, "site": "cell 5, site 97, an O that was chosen at random, apart from its cell's others", "cell's_gap_eV": {"r²SCAN": 0.99, "HSE06": 2.07, "DD-PBE0": 2.74, "HISS": 2.95, "HSE06, relaxed": 2.12}, "calculated_static_permittivity_in_the_correction": 14.6, "charges": [{"charge": "−1", "starting_structures": "45", "it_is": "a fluoride ion", "its_anions": [{"atom": "F", "its_metals_(and_how_many_O_each_has)": "Zn at 2.06 Å (3 O), In at 2.12 Å (5 O)", "Bader_charge_e": -0.8}], "from_the_chosen_site_Å": 6.88, "film's_change": {"furthest_move": "O by 0.83 Å", "move_over_0.5_Å": "2 O, 1 Zn and 2 In", "bonds_broken": "2 In–O and 2 Zn–O", "bonds_made": "2 In–O and 1 Zn–O"}, "atoms_within_3.5_Å_xyz": "F 0.00 0.00 0.00; Zn 1.29 1.03 -1.24; In -2.12 0.08 -0.07; Zn 2.28 0.06 1.30; O 2.67 -0.19 -0.64; O -1.94 1.92 -1.01; O 1.31 -1.50 2.18; O -2.01 -1.83 -1.19; O 1.08 2.78 -0.52; O -2.34 -1.31 1.58; Zn -0.42 -2.96 -1.34; O 0.66 1.04 -3.07; O 1.71 1.46 2.46; Zn 1.03 2.84 1.46; In -0.73 -1.69 2.96", "its_own_atoms'_wavenumbers_cm⁻¹": [398, 242, 124], "formation_energy_eV": {"r²SCAN": -3.37, "HSE06": -3.35, "DD-PBE0": -3.66, "HISS": -3.99, "HSE06, relaxed": -3.44}, "of_which_the_images'_correction_in_r²SCAN_eV": 0.03, "to_add_for_a_free_energy_eV": {"against": "1 bar of F₂", "100 °C": 0.31}}], "notes": ["At charge −1, this is the form into which it settled while its hops were searched, 0.14 eV under the first search's lowest in r²SCAN.", "At charge −1, the film doesn't go back once the defect is undone, but in r²SCAN stays 0.13 eV over where it began."], "note_on_the_runs": "A run of rough relaxations has up to four, with the time of all and the steps of the longest.", "run_times": ["rough r²SCAN relaxations of a search, in our DFT code, 14 runs (162 to 163 atoms): 96 to 2,353 s each on 4 vCPUs (AMD EPYC, Intel Xeon).", "relaxations with a learned potential, and not DFT (163 atoms): 9 s on one shared H100.", "r²SCAN relaxation and single point, in our DFT code, 3 runs (162 to 163 atoms): 216 to 230 s each on 8 vCPUs (AMD EPYC, Intel Xeon).", "single points in HSE06, DD-PBE0, HISS, with the search for lower states, in our DFT code, 2 runs (163 atoms): 45 to 52 s each on one H100.", "HSE06 relaxation and single point, in our DFT code, 2 runs (163 atoms): 22 to 31 s each on one H100.", "r²SCAN force constants by finite differences, in our DFT code, 3 runs (162 to 163 atoms): 159 to 519 s each on 8 vCPUs (AMD EPYC, Intel Xeon).", "the molecule F₂ in each method, with its modes, in our DFT code (2 atoms): 193 s on 8 vCPUs (Intel Xeon).", "rough r²SCAN relaxations of a search, in our DFT code (162 atoms): 44 s on 8 vCPUs (AMD EPYC).", "r²SCAN relaxation and single point, in our DFT code (162 atoms): 14 s on one H200.", "single points in HSE06, DD-PBE0, HISS, with the search for lower states, in our DFT code (162 atoms): 38 s on one H200.", "HSE06 relaxation and single point, in our DFT code (162 atoms): 26 s on one H200.", "single points in r²SCAN, HSE06, DD-PBE0, HISS, with the search for lower states, in our DFT code (162 atoms): 119 s on one H200.", "single points in HSE06, with the search for lower states, in our DFT code (162 atoms): 34 s on one H200."]}